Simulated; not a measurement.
{"formula": "C24H22CoN8O4S2", "space_group": "P-1", "property": "band gap", "method": {"name": "HSE06, without phonons or spin–orbit coupling", "program": "dft", "known_error": "In our tests on 44 magnetic insulators of 3d metals, HSE06 missed the measured gap, mostly an edge of absorption, by 0.7 eV on average, and was usually too wide."}, "notes": ["The least direct gap is taken within one spin.", "Excitations within a partly filled d shell can absorb light far below this gap.", "Coordinates of k are in the reciprocal axes of the conventional cell.", "The remaining notes are on the crystal's structure and ground state.", "r²SCAN+rVV10 can choose the wrong magnetic order, or give one to a crystal that really has none."], "caution": "The crystal's structure or ground state is in some doubt; see the notes after the results.", "structure": {"cell": {"a": 6.893, "b": 9.25, "c": 10.581, "alpha": 80.89, "beta": 76.13, "gamma": 71.66}, "sites": [["Co", "1a", 0, 0, 0], ["C", "2i", 0.0553, 0.9151, 0.7227], ["C", "2i", 0.1054, 0.7073, 0.8739], ["C", "2i", 0.1033, 0.824, 0.6212], ["C", "2i", 0.1588, 0.6067, 0.7794], ["C", "2i", 0.1577, 0.6651, 0.6493], ["C", "2i", 0.1684, 0.5945, 0.4326], ["C", "2i", 0.2592, 0.4695, 0.3428], ["C", "2i", 0.2622, 0.5132, 0.21], ["C", "2i", 0.2969, 0.1704, 0.7987], ["C", "2i", 0.3354, 0.3151, 0.3823], ["C", "2i", 0.3453, 0.4012, 0.1235], ["C", "2i", 0.4127, 0.2112, 0.288], ["O", "2i", 0.0575, 0.7185, 0.3967], ["O", "2i", 0.2835, 0.8635, 0.0442], ["N", "2i", 0.0555, 0.8594, 0.8475], ["N", "2i", 0.1559, 0.136, 0.8692], ["N", "2i", 0.2168, 0.5621, 0.5544], ["N", "2i", 0.4197, 0.2526, 0.1608], ["H", "2i", 0.0174, 0.0384, 0.7035], ["H", "2i", 0.1007, 0.6665, 0.9761], ["H", "2i", 0.1018, 0.8751, 0.5225], ["H", "2i", 0.2002, 0.4844, 0.8056], ["H", "2i", 0.2021, 0.6326, 0.1768], ["H", "2i", 0.2944, 0.4528, 0.5827], ["H", "2i", 0.3343, 0.8581, 0.1236], ["H", "2i", 0.3346, 0.2721, 0.4838], ["H", "2i", 0.3554, 0.4303, 0.019], ["H", "2i", 0.4053, 0.8392, 0.97], ["H", "2i", 0.4711, 0.0898, 0.3157], ["S", "2i", 0.4975, 0.2148, 0.7023]], "relaxed_in": "r²SCAN+rVV10", "starting_structure": "a measured one from the Crystallography Open Database"}, "values": {"band_gap_eV": 3.03, "gap_type": "between opposite spins", "valence_top_at": "zone-boundary point k = (0, 0, 0.5)", "conduction_bottom_at": "zone-boundary point k = (0.5, 0, 0.5)", "least_direct_gap_eV": 3.1, "least_direct_gap_at": "zone-boundary point k = (0.5, 0, 0.5)"}, "ground_state": {"method": "r²SCAN+rVV10", "program": "dft", "energy_above_hull_meV_per_atom": 212, "band_gap_eV": 1.43, "magnetic_order": "ferromagnetic", "kind_of_order_is_decided_in_this_method": false}, "notes_on_the_results": {"notes": ["The valence top is in the minority spin, and the conduction bottom in the other.", "The remaining notes are on the crystal's structure and ground state.", "The magnetic order is undecided, since the lowest states are too close to rank with confidence.", "The gap depends on the order: in r²SCAN+rVV10 and on the same k-points, another state, with opposed spins and no net moment, has a gap that is 0.06 eV wider.", "With one of its ions in another spin state, the crystal lies lower than in the state to which the values belong."]}, "run_times": {"this_property": ["HSE06 single point with band energies (61 atoms, 12 k-points, bands at 6 k-points, spin-polarised): 2.2 min on 32 vCPUs (Intel Xeon)."]}}